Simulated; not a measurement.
{"formula": "Y5InSe4", "space_group": "I4/m", "property": "band gap", "method": {"name": "HSE06, without phonons or spin–orbit coupling, but for the values that name the coupling", "program": "dft", "known_error": "In our tests HSE06 closed several narrow gaps, of up to 0.3 eV, and an optical one of 0.75 eV. A zero can also be false where the real crystal has a lower symmetry."}, "notes": ["The calculation keeps the crystal's symmetry, so it could miss a gap that needs orbitals or charges to order, or atoms to pair."], "values": {"band_gap_eV": 0.0, "band_gap_with_spin_orbit_eV": 0.0}, "structure": {"cell": {"a": 9.245, "c": 5.836}, "sites": [["Y", "2a", 0, 0, 0], ["Y", "8h", 0.1972, 0.3997, 0], ["In", "2b", 0, 0, 0.5], ["Se", "8h", 0.1001, 0.6983, 0]], "relaxed_in": "r²SCAN+rVV10", "starting_structure": "a calculated one from the Alexandria database"}, "ground_state": {"method": "r²SCAN+rVV10", "program": "dft", "energy_above_hull_meV_per_atom": 0, "band_gap_eV": 0.0, "magnetic_order": "none"}, "notes_on_the_results": {"notes": ["When HSE06 is made self-consistent with spin–orbit coupling, there is still no gap."]}, "run_times": {"this_property": ["HSE06 single point with band energies (10 atoms, 81 k-points, bands at 4 k-points): 27 s on 16 vCPUs (AMD EPYC).", "r²SCAN+SOC single point with band energies (10 atoms, 108 k-points, with a search for the band edges over many further k-points): 19 s on 16 vCPUs (AMD EPYC).", "HSE06+SOC single point with band energies (10 atoms, 81 k-points, bands at 3 k-points): 2.3 min on 32 vCPUs (AMD EPYC).", "r²SCAN single point, 2 runs (10 atoms): 8 s (45 k-points) and 18 s (360 k-points) on 4 vCPUs (AMD EPYC).", "r²SCAN single point with band energies (10 atoms, 180 k-points, bands at 125 k-points): 11 s on 16 vCPUs (AMD EPYC).", "Together these used 91 vCPU-minutes."]}}